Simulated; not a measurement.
{"formula": "Co2P3O10", "space_group": "P2_1/m", "property": "band gap", "method": {"name": "HSE06, without phonons or spin–orbit coupling", "program": "dft", "known_error": "In our tests on 44 magnetic insulators of 3d metals, HSE06 missed the measured gap, mostly an edge of absorption, by 0.7 eV on average, and was usually too wide."}, "notes": ["Whether the gap is direct is judged in the zone of the magnetic cell, which is twice as large as the crystal's primitive cell and folds its bands.", "HSE06 can hold up moments and open a false gap in a compound that is really a metal, as many with one d electron or a mixed valence are.", "The remaining notes are on the crystal's structure and ground state.", "r²SCAN+U can choose the wrong magnetic order, or give one to a crystal that really has none."], "structure": {"cell": {"a": 4.669, "b": 8.359, "c": 8.879, "beta": 98.58}, "sites": [["Co", "4f", 0.0514, 0.071, 0.3307], ["P", "2e", 0.3336, 0.25, 0.8129], ["P", "2e", 0.4751, 0.25, 0.1491], ["P", "2e", 0.6114, 0.25, 0.5399], ["O", "2e", 0.2993, 0.25, 0.4553], ["O", "2e", 0.5238, 0.25, 0.9759], ["O", "2e", 0.5956, 0.25, 0.7163], ["O", "2e", 0.7881, 0.25, 0.2346], ["O", "4f", 0.1702, 0.0977, 0.7874], ["O", "4f", 0.2266, 0.597, 0.4897], ["O", "4f", 0.3158, 0.0985, 0.1802]], "relaxed_in": "r²SCAN+U (U = 2.3 eV on Co)", "starting_structure": "a calculated one from the Alexandria database"}, "values": {"band_gap_eV": 0.8, "gap_type": "direct", "least_direct_gap_eV": 0.8, "sizes_of_the_largest_moments_within_atomic_spheres_μB": {"Co": 2.9, "O": 0.1}}, "ground_state": {"method": "r²SCAN+U", "program": "dft", "energy_above_hull_meV_per_atom": 27, "band_gap_eV": 0.34, "magnetic_order": "antiferromagnetic", "kind_of_order_is_decided_in_this_method": false}, "run_times": {"this_property": ["HSE06 single point with band energies, 2 runs (60 atoms, 12 k-points, bands at 6 k-points, spin-polarised): 85 s to 2.3 min each on 32 vCPUs.", "PBEsol+U single point, 2 runs (60 atoms, 4 k-points, spin-polarised): 19 s each on 4 vCPUs (AMD EPYC).", "PBEsol+U search for the lowest filling of the orbitals (60 atoms, 4 k-points, spin-polarised, light settings): 2.4 min on 16 vCPUs (AMD EPYC).", "Together these used 2.7 vCPU-hours."]}}